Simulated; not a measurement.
{"formula": "Nb2AlC", "space_group": "P6_3/mmc", "property": "the elastic constants, and the bulk, shear and Young's moduli, in a hybrid", "method": {"name": "small strains in a hybrid, starting from the crystal as relaxed in r²SCANh", "program": "dft", "run_in": "r²SCANh", "as_run": ["The DFT code strained the relaxed crystal in r²SCANh. Its stresses are corrected for a coarse k-mesh by runs of r²SCAN. r²SCAN has next to no gap there, so that correction is rough. With unscreened exchange a metal's shear constants may be further off."], "in_general": "The crystal is strained slightly along each independent direction, in the hybrid that relaxed it and its own magnetic order. Each cell's atoms are relaxed on a coarse k-mesh, and r²SCAN's change of stress on a fine one corrects for that, except in a magnetic or correlated insulator, or where a strain nearly closes r²SCAN's gap. The moduli are Hill's means at 0 K. The DFT code relaxes the crystal and each strained cell's atoms, and gives the stresses. Our own scripts combine them and fit the constants.", "caveats": ["Those differ slightly, which adds to the error of any difference between the runs, and can by itself fail a check."]}, "caution": "Some of these results are doubtful; see the notes after them.", "values": {"bulk_modulus_in_GPa": 187, "shear_modulus_in_GPa": 119, "Young's_modulus_in_GPa": 294}, "structure": {"cell": {"a": 3.1, "c": 13.907}, "sites": [["Nb", "4f", "1/3", "2/3", 0.5892], ["Al", "2c", "1/3", "2/3", 0.25], ["C", "2a", 0, 0, 0]], "relaxed_in": "r²SCANh", "starting_structure": "a calculated one from the Materials Project"}, "notes_on_the_results": {"notes": ["The DFT code strained the relaxed crystal in r²SCANh. Its stresses are corrected for a coarse k-mesh by runs of r²SCAN. r²SCAN has next to no gap there, so that correction is rough. With unscreened exchange a metal's shear constants may be further off.", "Elastic constants in GPa (atoms relaxed under strains of about 2%, x along a and y in the plane of a and b): C₁₁ = 322, C₁₂ = 113, C₁₃ = 123, C₃₃ = 316, C₄₄ = 150.", "A polycrystal, by Hill's mean: bulk modulus 187 GPa, shear modulus 119 GPa, Young's modulus 294 GPa, Poisson's ratio 0.24.", "With 162 k-points on the coarse mesh in place of 128, the bulk and shear moduli are 187 and 121 GPa, and single strains' stiffnesses move by up to 5%.", "Held at the hybrid's lattice and not its own, and with its atoms relaxed, r²SCAN gives a bulk modulus of 190 GPa and a shear modulus of 121 GPa."], "on_the_method": {"caveats": ["With 162 k-points on the coarse mesh in place of 128, the bulk and shear moduli are 187 and 121 GPa, and single strains' stiffnesses move by up to 5%."]}}, "run_times": {"this_calculation": ["r²SCAN relaxation in a fixed cell for the elastic constants, 5 runs (8 atoms, 2,420 k-points): from 19 s (3 steps) to 88 s (5 steps) on 16 vCPUs, summing to 3.4 min.", "r²SCANh relaxation in a fixed cell for the elastic constants, 4 runs (8 atoms, 128 k-points): from 40 s (4 steps) to 2.0 min (3 steps) on 16 vCPUs, summing to 5.3 min.", "r²SCAN single point for the elastic constants, 8 runs (8 atoms): from 7 s (128 k-points) to 22 s (162 k-points) on 4 vCPUs (Intel Xeon), summing to 98 s.", "r²SCAN single point for the elastic constants, 2 runs (8 atoms, 2,420 k-points): 21 to 29 s each on 4 vCPUs (Intel Xeon).", "r²SCAN single point for the elastic constants, 2 runs (8 atoms, 2,420 k-points): 16 to 36 s each on 16 vCPUs (Intel Xeon).", "r²SCANh single point for the elastic constants, 4 runs (8 atoms, 162 k-points): 17 to 55 s each on 16 vCPUs, summing to 2.1 min.", "Together these used 3.3 vCPU-hours."]}}